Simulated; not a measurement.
{"formula": "La2TiRh4Sb3", "space_group": "P-4m2", "property": "electric field gradients and quadrupole couplings", "method": {"name": "r²SCAN", "program": "dft", "known_error": "In our tests on 74 crystals, none a known magnet or with a U, 83 quadrupole couplings lay typically 10% from the measured ones, but small ones can be far off, and in four salts with nearly degenerate d orbitals Fe's Mössbauer splittings were mostly 1.6 to 3 times too large."}, "notes": ["The gradients are for atoms at rest. Vzz is the tensor's principal value of largest size. A coupling is the size of eQVzz/h, for the isotope's tabulated quadrupole moment Q (Stone, IAEA, INDC(NDS)-0833, 2021). A site's number counts its element's sites in the structure's order.", "Spin–orbit coupling is left out, which can move the gradients at and beside Sb. In our tests it moved some heavy elements' by next to nothing, and Bi's in Bi₂Se₃ by over half.", "The gradients are those of the magnetic state, whose order, uneven filling of the orbitals or slight distortion can give a site a gradient or an asymmetry that the structure's symmetry forbids. Where it makes a site's atoms differ, the largest is given. An NQR line leaves out the hyperfine field of that order, which would split it.", "The remaining notes are on the crystal's structure and ground state.", "r²SCAN can give a metal moments that are too large, or that the real one lacks, and can choose the wrong order."], "caution": "Some of these results are doubtful; see the notes after them.", "values": {"sites": {"La": {"Vzz_1e21_V_per_m2": 3.9, "asymmetry": 0.66, "isotope": "139La", "quadrupole_coupling_size_MHz": 19.4, "highest_NQR_line_MHz": 3.97}, "Ti": {"Vzz_1e21_V_per_m2": 1.18, "asymmetry": 0.0, "isotope": "49Ti", "quadrupole_coupling_size_MHz": 7.06, "highest_NQR_line_MHz": 1.51}, "Rh1": {"Vzz_1e21_V_per_m2": -3.14, "asymmetry": 0.0}, "Rh2": {"Vzz_1e21_V_per_m2": -2.69, "asymmetry": 0.0}, "Rh3": {"Vzz_1e21_V_per_m2": 11.6, "asymmetry": 0.78}, "Sb1": {"Vzz_1e21_V_per_m2": 1.95, "asymmetry": 0.0, "Vzz_axis": "along c", "isotope": "121Sb", "quadrupole_coupling_size_MHz": 25.7, "highest_NQR_line_MHz": 7.7}, "Sb2": {"Vzz_1e21_V_per_m2": -4.26, "asymmetry": 0.08, "Vzz_axis": "along c (towards a neighbouring Rh)", "isotope": "121Sb", "quadrupole_coupling_size_MHz": 56.0, "highest_NQR_line_MHz": 16.8}}}, "structure": {"cell": {"a": 4.407, "c": 10.875}, "sites": [["La", "2g", 0, 0.5, 0.2508], ["Ti", "1a", 0, 0, 0], ["Rh", "1c", 0.5, 0.5, 0.5], ["Rh", "1d", 0, 0, 0.5], ["Rh", "2g", 0, 0.5, 0.8725], ["Sb", "1b", 0.5, 0.5, 0], ["Sb", "2g", 0, 0.5, 0.6333]], "relaxed_in": "r²SCAN", "starting_structure": "a calculated one from the Alexandria database"}, "ground_state": {"method": "r²SCAN", "program": "dft", "energy_above_hull_meV_per_atom": 67, "magnetic_order": "ferromagnetic", "kind_of_order_is_decided_in_this_method": false}, "notes_on_the_results": {"notes": ["By Löwdin's projections, Sb1's p orbital along the axis of Vzz holds 1.19 electrons, and the two across it 1.24 each on average; Sb2's p orbital along the axis of Vzz holds 1.16 electrons, and the two across it 1.15 each on average. These counts move charge from anions to cations, so they compare only between sites with like neighbours, and to about 0.03 electron. In our tests an imbalance of under 0.2 electron followed the gradient poorly.", "At La, Ti, Rh1, Rh2 and Rh3, a coarser mesh of k-points may change the gradient by up to a quarter, or by 0.04 × 10²¹ V/m² where it is small.", "The remaining notes are on the crystal's structure and ground state.", "The magnetic order is undecided, since the lowest states are too close to rank with confidence."]}, "run_times": {"this_property": ["r²SCAN single point with electric field gradients, 2 runs (10 atoms, spin-polarised): 1.9 min (864 k-points) and 3.7 min (1,960 k-points) on 16 vCPUs (AMD EPYC).", "r²SCAN single point (10 atoms, 512 k-points, spin-polarised): 77 s on 16 vCPUs (AMD EPYC).", "Together these used 1.8 vCPU-hours."]}}